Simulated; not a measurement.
{"formula": "V2O3", "space_group": "R-3c", "property": "the elastic constants, and the bulk, shear and Young's moduli", "method": {"name": "small strains, starting from the crystal as relaxed in revTPSS", "program": "VASP 6.6.1", "run_in": "revTPSS", "as_run": ["VASP strained the relaxed crystal, in revTPSS."], "in_general": "The cell is strained slightly along each independent direction, its atoms are relaxed, and the elastic constants are read from the stresses, in the ground state's own method and magnetic order. The moduli are Hill's means for a dense polycrystal at 0 K. They say how a perfect crystal gives at first, and nothing of when it yields or breaks. Our DFT code, VASP or ABINIT gives the forces and stresses, and our own scripts fit the constants to them. Outside our DFT code they also relax the atoms, and they correct VASP's stress for its cutoff.", "caveats": ["The ground state's runs didn't search the filling of the open d or f shell, so a state of lower energy, perhaps with a gap, may have been missed."]}, "notes": ["VASP strained the relaxed crystal, in revTPSS."], "structure": {"cell": {"a": 4.906, "c": 14.118}, "sites": [["V", "12c", 0, 0, 0.1567], ["O", "18e", 0.3174, 0, 0.25]], "relaxed_in": "revTPSS", "starting_structure": "a measured one from the Crystallography Open Database"}, "values": {"bulk_modulus_in_GPa": null, "shear_modulus_in_GPa": null, "Young's_modulus_in_GPa": null}, "notes_on_the_results": {"notes": ["Stiffness: no result. A strained cell's calculation didn't finish."]}, "run_times": {"this_calculation": ["The learned potential PET-OMat, finite-difference Hessian to precondition DFT's relaxation, 7 runs (20 atoms): 10 to 12 s each on 4 vCPUs (AMD EPYC), summing to 79 s.", "VASP, revTPSS relaxation in a fixed cell for the elastic constants, 6 runs (20 atoms, 770 k-points, spin-polarised): from 71 min (4 steps) to 4.8 h (6 steps) on 32 vCPUs, summing to 17 h.", "VASP, revTPSS relaxation in a fixed cell for the elastic constants, unfinished (20 atoms, 770 k-points, spin-polarised): 10 h on 32 vCPUs (Intel Xeon).", "Together these used 852 vCPU-hours."]}}